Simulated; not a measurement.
{"formula": "BiAuOS", "space_group": "C2/m", "property": "dielectric response", "method": {"name": "r²SCAN perturbation theory, at 0 K", "program": "dft", "known_error": "In our tests against measurements, in r²SCAN, electronic permittivities were typically 5% off (81 crystals)."}, "notes": ["HSE06, or a U, can also open a gap in a crystal that is really a metal, and an insulator's response then doesn't apply to it."], "caution": "The crystal's structure or ground state is in some doubt; see the notes after the results.", "structure": {"cell": {"a": 5.72, "b": 5.675, "c": 9.246, "beta": 93.45}, "sites": [["Bi", "4i", 0.2149, 0, 0.3671], ["Au", "4e", 0.25, 0.25, 0], ["O", "4h", 0, 0.2431, 0.5], ["S", "4i", 0.2442, 0, 0.7926]], "relaxed_in": "r²SCAN", "starting_structure": "a calculated one from the Open Quantum Materials Database"}, "values": {"static_permittivity": null, "electronic_permittivity": null, "ionic_permittivity": null, "refractive_index": null, "principal_refractive_indices": null, "birefringence": null, "reflectance_below_the_gap": null, "electronic_polarisability_Å3_per_formula_unit": null, "static_permittivity_tensor": null, "electronic_permittivity_tensor": null, "born_charges_e": null, "infrared_active_frequencies_cm-1": null, "permittivity_that_each_adds": null, "other_optical_frequencies_cm-1": null, "highest_polar_longitudinal_frequency_cm-1": null}, "ground_state": {"method": "r²SCAN", "program": "dft", "energy_above_hull_meV_per_atom": 29, "magnetic_order": "none"}, "notes_on_the_results": {"notes": ["No permittivity is given. In r²SCAN the crystal has no gap, so it screens a steady field completely.", "The crystal has no gap in r²SCAN, and a separate run found one of 0.30 eV in HSE06. Band gap in HSE06, with spin–orbit coupling: none, or under 0.05 eV, against 0.30 eV without it.", "The remaining notes are on the crystal's structure and ground state.", "The ground state's bands, in r²SCAN, touch or overlap only slightly, and that functional can close a real gap.", "Spin–orbit coupling takes the ground state's density of states at the Fermi level from 0.00 to 0.02 per eV per atom."]}}